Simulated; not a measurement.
{"formula": "LiTaO3", "space_group": "R3c", "property": "point defect", "of": {"defect": "C on O's site"}, "method": {"name": "HSE06 supercell at one k-point, with the atoms relaxed from where r²SCAN left them after a search in PBEsol, and corrected for its size, with r²SCAN's changes of energy in a larger supercell of 190 atoms", "program": "VASP 6.6.1, with our DFT code for the band gap and the permittivities, and pydefect 0.10.1 for the correction", "known_error": "Only two deep acceptors' levels were checked, which were 0.06 and 0.13 eV deeper than measured; those tests had no larger supercell and no relaxation in the hybrid."}, "notes": ["Charges from +4 to −2 were calculated, in a supercell of 80 atoms whose images lie 10.3 Å apart. There, at one mean-value k-point, away from Γ, VASP relaxed 58 defect structures with PBEsol, and then, with r²SCAN, the best at each charge that the defect held. A relaxation stops, often at its first step in the second functional, once it is predicted to gain under 4 meV more in the first or 8 meV in the second, and that gain is counted. One that runs out of steps may have up to 50 meV left. The size correction (after Kumagai and Oba) uses a static permittivity of 33 to 39 by axis.", "In such a compound of Ta, HSE06's gap may be too wide as well as too narrow, and the levels' depths err with it.", "The remaining notes are on the crystal's structure and ground state.", "In a wide-gap oxide of Ti, V, Nb, Ta, Mo or W, the gap in r²SCAN is typically 0 to 15% below the measured edge of absorption, by our tests.", "With spin–orbit coupling a gap in r²SCAN is usually too narrow, so it needn't be nearer the real one than the gap without."], "caution": "Some of these results are doubtful; see the notes after them.", "structure": {"cell": {"a": 5.136, "c": 13.8}, "sites": [["Li", "6a", 0, 0, 0], ["Ta", "6a", 0, 0, 0.2168], ["O", "18b", 0.0471, 0.3437, 0.2856]], "relaxed_in": "r²SCAN", "starting_structure": "a measured one from the Crystallography Open Database"}, "values": {"host_band_gap_eV": 5.41, "stable_charges": [4, -2], "further_charges_may_be_stable": true, "transition_levels": [{"charges": "+4/-2", "above_valence_band_eV": 3.5, "below_conduction_band_eV": 1.9}]}, "ground_state": {"method": "r²SCAN", "program": "our DFT code", "energy_above_hull_meV_per_atom": 0, "magnetic_order": "none"}, "notes_on_the_results": {"notes": ["VASP then relaxed the perfect cell and seven of the defect's structures in HSE06, on the same lattice. The perfect cell's atoms moved by up to 0.02 Å, which gained 0.08 eV, and the defect's structures were given the same moves beforehand. The valence-band top is the perfect cell's highest level, moved by r²SCAN's step from its k-point to the true top. The gap of 5.41 eV is HSE06's by our DFT code on r²SCAN's structure, plus the 0.02 eV by which relaxing widened it at the cell's k-point. These values leave out spin–orbit coupling, which narrows the ground state's gap by 0.13 eV.", "With r²SCAN, VASP also relaxed the states that are stable or nearly so in a larger supercell, of 190 atoms whose images lie 13.7 Å apart, and corrected them likewise. That changed their energies by +0.15 eV at +4, +0.02 eV at +3, 0.00 eV at +2, −0.01 eV at +1, −0.06 eV at 0, −0.06 eV at −1 and −0.02 eV at −2. HSE06 wasn't run in that cell, and its energies at those charges are given the same changes.", "As the Fermi level rises through the gap, the defect's charge goes from +4 to −2. (+4/−2) lies 3.50 eV above the valence-band top and 1.90 eV below the conduction-band bottom. It takes more than one electron at once (negative U), and there the charge +3 lies 0.33 eV higher, +2 lies 0.30 eV higher, +1 lies 0.35 eV higher, 0 lies 0.34 eV higher and −1 lies 0.14 eV higher.", "Counting from the valence-band top, the study from r²SCAN's energies, in HSE06's gap of 5.39 eV on r²SCAN's structure, has (+4/−2) at 3.40 eV.", "At a charge of −2, it has 2 Ta at 1.89 to 1.92 Å and 2 Li at 2.06 to 2.22 Å, where O had 2 Ta at 1.90 to 2.07 Å and 2 Li at 2.05 to 2.28 Å. At a charge of +4, it has 2 O at 1.29 Å, where O had 2 Ta at 1.90 to 2.07 Å and 2 Li at 2.05 to 2.28 Å, and lies 1.6 Å off the site, and one Li atom has moved 1.2 Å away from the defect's site.", "At a charge of +2 it can rearrange, but the best such structure that was found misses being stable by 0.30 eV where it comes nearest: it has 1 O at 1.29 Å and 1 Ta at 2.12 Å, where O had 2 Ta at 1.90 to 2.07 Å and 2 Li at 2.05 to 2.28 Å, and lies 1.1 Å off the site, and one Li atom has moved 1.0 Å away from the defect's site.", "The defect's own relaxation in HSE06 gained 0.03 eV at +4, 0.02 eV at +3, 0.02 eV at +2, 0.01 eV at +1, 0.02 eV at 0, 0.01 eV at −1 and 0.02 eV at −2.", "The following capture's numbers are only for information, and aren't settled, since one of its two states isn't counted as stable. At a charge of −2 the defect can capture a hole from the valence-band top, which frees 3.36 eV. The atoms then move, by 2.2 amu^½ Å in mass-weighted distance, and give 1.02 eV to phonons, so the emission peaks at 2.34 eV. Of that relaxation, 0.37 eV is the correction for the cell's size, mostly for the ions' polarisation beyond it. The motion and its forces are only those within the cell. By the forces that set off that motion, the phonons' mean energy is 71 meV, and so the Huang–Rhys factor is 14. That makes the band 0.63 eV wide at half its height in the cold, and 0.67 eV at 300 K. The two states' parabolas cross 1.3 eV up, which is the classical barrier to capture without light. Any error in HSE06's gap passes into these energies. This capture is at the level (−1/−2), 3.36 eV above the valence-band top and 2.05 eV below the conduction-band bottom. That isn't among the levels above, since the state at a charge of −1 misses being stable by 0.14 eV where it comes nearest. In that state, with one unpaired electron and 59% of the atoms' spin on one C, it has 2 Ta at 1.98 to 2.03 Å and 2 Li at 2.10 to 2.26 Å, where O had 2 Ta at 1.90 to 2.07 Å and 2 Li at 2.05 to 2.28 Å.", "No charge more positive than +4 was calculated, though it may reach one, so a level may be missing. Only the nearest neighbours are listed, so longer bonds may be left out.", "The remaining notes are on the crystal's structure and ground state.", "Learned potentials relaxed some other structures of this formula and put them higher, and DFT didn't calculate them, so one may still be lower."]}, "run_times": {"this_property": ["Our DFT code, r²SCAN single point (10 atoms, 108 k-points): 4 s on 4 vCPUs (Intel Xeon 6975P-C).", "Our DFT code, HSE06 single point with band energies (10 atoms, 4×4×4 k-mesh, bands at 3 k-points): 14 s on 16 vCPUs (Intel Xeon).", "Our DFT code, r²SCAN single point with band energies (10 atoms, 6×6×6 k-mesh, bands at 4 k-points): 6 s on 4 vCPUs (AMD EPYC 9R45).", "Our DFT code, r²SCAN DFPT Γ-point phonons, permittivity and Born charges with their ground state (10 atoms, 108 k-points, 108-point k-mesh for the density and further k-points of its own for the field's response): 42 s on 4 vCPUs (Intel Xeon Platinum 8259CL).", "pydefect, finite-size charge corrections, 62 runs: 2 to 3 s each on 4 vCPUs, summing to 2.3 min.", "Its runs, timed or not, include those on the perfect crystal, and the semilocal search for the defect's structures."]}}